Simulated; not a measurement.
{"formula": "HfTiPd", "space_group": "I4mm", "property": "plasma frequency and Fermi velocity", "method": {"name": "r²SCAN", "program": "The DFT code and BoltzTraP2 26.3.1", "known_error": "In our tests on 28 metals, its plasma frequencies missed the measured ones by 13% in the median and were mostly too high, most of all in the magnets Fe and FeSn, at 1.7 and 2.6 times the measured."}, "notes": ["BoltzTraP2 interpolated the bands from 330 irreducible k-points. The sums over the Fermi surface are at 300 K, without spin–orbit coupling. The plasma frequency is Drude's, unscreened. All electrons are taken to have one mean free path λ, which isn't calculated. Correlations that make electrons heavier are left out."], "caution": "The crystal's structure or ground state is in some doubt; see the notes after the results.", "values": {"plasma_frequency_eV": 4.53, "rms_fermi_velocity_1e5_m_per_s": 4.9, "resistivity_times_mean_free_path_1e-16_ohm_m2": 12.0, "lowest_plasma_frequency_eV": 4.13, "highest_plasma_frequency_eV": 4.72, "resistivity_times_mean_free_path_along_best_axis_1e-16_ohm_m2": 11.2, "resistivity_times_mean_free_path_along_worst_axis_1e-16_ohm_m2": 14.0}, "structure": {"cell": {"a": 3.194, "c": 10.355}, "sites": [["Hf", "2a", 0, 0, 0], ["Ti", "2a", 0, 0, 0.3212], ["Pd", "2a", 0, 0, 0.6702]], "relaxed_in": "r²SCAN", "starting_structure": "a calculated one from the Open Quantum Materials Database"}, "ground_state": {"method": "r²SCAN", "program": "dft", "energy_above_hull_meV_per_atom": 18, "magnetic_order": "none"}, "notes_on_the_results": {"notes": ["The plasma frequency is 4.72 eV in the ab plane and 4.13 along c, with a root mean square of 4.53. On their own k-mesh, these sums have 0.58 states per eV and atom at the Fermi level.", "The resistivity times λ is 11.2 × 10⁻¹⁶ Ω m² in the ab plane and 14.0 along c, with a harmonic mean of 12.0.", "The remaining notes are on the crystal's structure and ground state.", "Another structure of this formula, one from Alexandria in space group P4/nmm, lies 5 meV per atom below the crystal."]}, "run_times": {"this_property": ["r²SCAN single point with band energies, 3 runs (3 atoms, 800 k-points): from 11 s (bands at 153 k-points) to 18 s (bands at 320 k-points) on 4 vCPUs (AMD EPYC), summing to 45 s.", "BoltzTraP2, band interpolation and Boltzmann transport, 2 runs (3 atoms, 3 bands): 5 s (153 irreducible k-points) and 5 s (330 irreducible k-points) on 4 vCPUs (AMD EPYC).", "Together these used 3.7 vCPU-minutes."]}}